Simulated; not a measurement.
{"material": "amorphous SiO₂/largely crystalline HfO₂ with an oxide layer of 50% Pa and 50% Ta, at 3.6×10¹⁴ cations/cm²", "family": "thinner and thicker dipole layers between amorphous silica and largely crystalline hafnia", "design": {"dopant": "Ta", "codopant": "Pa", "share": 50, "cations": 4}, "added_cations_1e14_per_cm2": {"Pa": 1.81, "Ta": 1.81}, "method": "Learned potentials made this structure. NEP89 quenched the two films, and PET-MAD relaxed them, and then, with every mass set to 25 u, melted the middle of the stack at 5000 K, held it at 3200 K for 4.5 ps, cooled it to 1400 K in 9 ps and then to 100 K, and relaxed it. r²SCAN at 500 eV (PAW, Γ point, dipole correction) then relaxed it for up to 12 steps, towards 0.12 eV/Å. Atoms tagged 0 stayed where the potentials put them, and those tagged 2 moved as one body. The undoped stacks' and crystalline oxides' values were calculated beforehand in the DFT code, with the same PAW files. A threshold shift is the vacuum step of a blank, which is the same stack with a layer of HfO₂, less this stack's. The blank's layer has as many cations as this one. What HSE06 adds to the blank is taken from a blank with eight. No cell was tested for whether bonds still join the silica to the hafnia.", "check_against_measurements": "At this dose the method failed its check. With La, Al and Y, mean shifts from the blank were 0.165 V off, where predicting no shift gives 0.166, though the three came out in the measured order. From the stack with no layer, which wasn't the check's zero, they were 0.05 V off. The measured values were interpolated or scaled from other doses, and the other elements and quantities are unchecked at this one. No measured shift was compared for Pa. Measured with Ta alone, in other stacks: about +0.1 V from a cap of unknown dose (Sato et al., VLSI Symposium 2008).", "limits": "There is no silicon channel, gate metal or fixed charge, and the layer was put at the interface by hand. The potentials have no explicit long-range electrostatics. PET-MAD's energies favour large dipoles more than r²SCAN's do, so it probably exaggerates differences between layers. The slab's free faces can set its gap. The melt's height is fixed by an assumed volume for each oxide, which the added thickness mostly repeats.", "note": "This is one small glass. Its step scatters from glass to glass by 0.6 to 1.2 V, depending on the layer, so only the mean of many is a prediction. A state's shares are as the DFT code divides it among the atoms, and another division would give other shares.", "zero_of_the_shifts": "The blank only adds HfO₂ to HfO₂, which should shift nothing, yet its vacuum step lies 0.21 ± 0.05 V from that of the stack with no layer, for an unknown cause. So the zero of these shifts is unsure by about that much, and those from the blank were mostly more negative than the measured ones.", "threshold_shift_of_all_cells_V": {"mean": -0.216, "standard_error": 0.064, "cells": 125, "mean_from_the_stack_with_no_layer": -0.003}, "left_out_of_the_mean_because": "the gap was under 0.2 eV", "r2SCAN": {"vacuum_step_hafnia_less_silica_eV": -3.217, "slab_gap_eV": 0.047, "highest_filled_state_shares": {"O": 0.95, "Si": 0.05, "Hf": 0.0, "Pa": 0.0, "Ta": 0.0}, "lowest_empty_state_shares": {"O": 0.1, "Si": 0.0, "Hf": 0.01, "Pa": 0.89, "Ta": 0.01}, "threshold_shift_V": 1.557, "largest_force_left_eV_per_angstrom": 0.094, "dopants": {"Pa": {"effective_coordination_number": 4.84, "oxygen_bond_angstrom": 2.166, "share_of_its_oxygens_on_Si": 0.36, "share_of_its_oxygens_on_Hf": 0.64}, "Ta": {"effective_coordination_number": 4.53, "oxygen_bond_angstrom": 1.9, "share_of_its_oxygens_on_Si": 0.5, "share_of_its_oxygens_on_Hf": 0.4}}, "Si_O_Si_bridges": 41, "oxygens_on_one_Si": 14, "O_O_bonds": 0}, "structure_from_the_learned_potentials": {"cell_angstrom": [10.5, 10.5, 28.0], "elements": "O Si O O O O Si O O O Si O O O Si O O Si O Si O Si O O O Si O Si Si O Si Si O O O O Si O O O O O Si O O O O O Si Si Si Si O O O O O O O O Si O O Si Si Si O O Si O Si O O Hf O Hf Hf Hf Hf O Hf O Hf Hf O O Hf O Hf O Hf O Hf O O Hf O O O Hf O Hf O O O O O O O O O O Hf O O O O O O O O O O O Hf Hf Hf O Hf O O Hf O O O O Hf O Hf O Hf O O O Pa O O O Ta O O O O O O O Ta Pa", "tags": "01010000100110100100010101110100001000111101111011010101101111101001001111221122122112121211222211111221222112212122211112221221111212111222212111111111111111", "positions_angstrom": [[2.121, 7.28, 5.119], [4.928, 0.144, 10.632], [10.264, 1.556, 7.854], [1.236, 3.722, 14.649], [2.691, 8.242, 7.608], [8.355, 8.876, 6.673], [4.831, 10.38, 6.002], [0.05, 10.174, 5.893], [9.716, 5.525, 16.178], [6.27, 8.581, 8.241], [0.687, 0.964, 6.63], [0.189, 8.157, 15.989], [1.34, 2.492, 9.866], [10.127, 7.461, 5.49], [0.01, 8.28, 14.381], [0.096, 8.623, 7.906], [5.405, 4.219, 6.269], [5.462, 7.684, 9.474], [1.073, 3.748, 7.459], [0.381, 2.865, 8.613], [3.674, 9.359, 5.424], [9.204, 4.037, 10.755], [3.021, 3.514, 5.596], [7.875, 0.316, 12.231], [0.8, 4.905, 5.135], [0.93, 2.314, 13.919], [1.732, 2.418, 12.475], [8.879, 5.98, 14.807], [0.868, 6.426, 5.702], [4.016, 6.978, 10.001], [1.425, 3.586, 5.883], [3.498, 0.993, 8.225], [4.831, 1.484, 5.528], [4.603, 10.494, 7.595], [6.204, 1.156, 10.419], [6.742, 6.724, 6.511], [9.913, 8.779, 6.443], [4.023, 2.496, 7.827], [3.624, 0.724, 9.828], [2.53, 4.63, 10.679], [7.618, 4.192, 16.753], [8.457, 5.411, 11.144], [6.857, 8.356, 6.755], [5.193, 9.104, 10.356], [2.445, 6.639, 12.115], [9.671, 3.805, 9.215], [6.615, 6.942, 10.304], [1.055, 6.288, 7.321], [2.681, 6.282, 10.533], [7.375, 6.527, 11.611], [1.317, 7.613, 8.211], [8.001, 9.381, 12.989], [0.813, 2.128, 5.48], [9.363, 9.365, 13.908], [2.126, 0.716, 7.373], [4.724, 0.255, 12.28], [7.112, 2.225, 15.077], [6.137, 9.443, 5.759], [8.363, 2.689, 11.114], [1.471, 7.042, 9.725], [4.983, 9.748, 13.489], [0.09, 4.118, 11.601], [9.864, 2.615, 16.814], [5.452, 5.758, 6.882], [7.199, 1.686, 11.585], [3.242, 7.932, 6.091], [4.287, 6.706, 6.275], [6.296, 2.677, 12.567], [4.372, 2.923, 6.284], [5.309, 5.519, 8.489], [1.509, 3.442, 11.188], [7.965, 7.969, 12.193], [4.407, 10.436, 19.314], [8.164, 6.214, 17.558], [2.609, 3.501, 20.86], [4.359, 4.915, 21.346], [4.163, 6.257, 17.604], [9.49, 3.163, 18.809], [4.359, 10.162, 21.36], [6.114, 6.027, 21.066], [6.248, 0.756, 18.815], [9.608, 3.498, 20.864], [0.859, 4.913, 21.346], [2.865, 9.23, 18.718], [1.36, 1.124, 14.944], [2.609, 0.775, 21.064], [9.483, 9.129, 18.579], [4.358, 8.789, 22.831], [2.939, 4.222, 15.467], [7.855, 3.54, 22.819], [0.893, 1.022, 16.937], [4.331, 8.303, 13.199], [9.61, 2.247, 22.448], [2.608, 8.749, 20.876], [4.356, 3.543, 22.817], [0.86, 10.161, 21.36], [7.594, 2.333, 18.786], [4.482, 7.213, 15.627], [7.76, 8.276, 17.499], [0.879, 6.557, 16.994], [4.698, 8.264, 17.946], [7.861, 4.913, 21.349], [0.859, 6.347, 22.877], [7.886, 10.172, 19.283], [4.36, 1.104, 22.876], [6.106, 3.503, 20.862], [6.107, 8.75, 20.876], [0.65, 4.609, 19.131], [8.13, 4.824, 19.148], [0.86, 1.103, 22.878], [0.862, 3.542, 22.817], [0.914, 9.752, 19.162], [2.61, 7.494, 22.455], [2.701, 10.487, 17.134], [7.865, 6.347, 22.88], [9.609, 0.77, 21.068], [6.111, 0.776, 21.066], [4.846, 4.641, 16.473], [6.595, 9.39, 13.914], [2.641, 2.564, 16.922], [9.805, 10.428, 17.155], [9.61, 6.025, 21.062], [9.607, 8.747, 20.875], [4.359, 6.348, 22.875], [6.197, 3.97, 18.233], [7.858, 10.161, 21.361], [6.11, 2.251, 22.447], [9.773, 2.219, 13.966], [2.322, 3.547, 18.739], [0.827, 2.083, 18.787], [3.92, 5.176, 13.859], [2.61, 2.252, 22.445], [2.357, 5.024, 17.303], [2.608, 6.027, 21.061], [4.231, 4.706, 19.123], [2.371, 7.394, 18.07], [4.194, 1.242, 16.285], [7.86, 1.102, 22.881], [9.611, 7.493, 22.455], [0.86, 8.788, 22.831], [6.111, 7.496, 22.457], [9.877, 7.103, 18.329], [7.855, 8.787, 22.833], [2.024, 6.231, 15.25], [6.026, 8.492, 16.256], [1.528, 8.407, 13.821], [4.448, 10.23, 14.925], [5.122, 2.258, 17.892], [8.69, 3.022, 15.323], [5.95, 0.059, 16.951], [4.288, 2.672, 14.833], [7.58, 6.705, 15.467], [9.846, 6.84, 13.88], [6.464, 5.778, 12.772], [6.188, 6.12, 18.017], [8.379, 4.57, 14.157], [2.99, 7.109, 13.797], [5.847, 4.127, 13.97]]}, "structure_after_r2SCAN": {"cell_angstrom": [10.5, 10.5, 28.0], "elements": "O Si O O O O Si O O O Si O O O Si O O Si O Si O Si O O O Si O Si Si O Si Si O O O O Si O O O O O Si O O O O O Si Si Si Si O O O O O O O O Si O O Si Si Si O O Si O Si O O Hf O Hf Hf Hf Hf O Hf O Hf Hf O O Hf O Hf O Hf O Hf O O Hf O O O Hf O Hf O O O O O O O O O O Hf O O O O O O O O O O O Hf Hf Hf O Hf O O Hf O O O O Hf O Hf O Hf O O O Pa O O O Ta O O O O O O O Ta Pa", "tags": "01010000100110100100010101110100001000111101111011010101101111101001001111221122122112121211222211111221222112212122211112221221111212111222212111111111111111", "positions_angstrom": [[2.121, 7.28, 5.119], [5.032, 0.296, 10.611], [10.264, 1.556, 7.854], [1.667, 4.172, 14.612], [2.691, 8.242, 7.608], [8.355, 8.876, 6.673], [4.831, 10.38, 6.002], [0.05, 10.174, 5.893], [10.193, 6.072, 16.227], [6.27, 8.581, 8.241], [0.687, 0.964, 6.63], [0.607, 8.676, 15.799], [1.352, 2.534, 9.882], [10.127, 7.461, 5.49], [0.336, 8.701, 14.198], [0.096, 8.623, 7.906], [5.405, 4.219, 6.269], [5.515, 7.803, 9.503], [1.073, 3.748, 7.459], [0.381, 2.865, 8.613], [3.674, 9.359, 5.424], [9.332, 4.255, 10.68], [3.021, 3.514, 5.596], [8.057, 0.589, 12.09], [0.8, 4.905, 5.135], [1.273, 2.722, 13.997], [1.942, 2.675, 12.495], [9.292, 6.454, 14.871], [0.868, 6.426, 5.702], [4.064, 7.151, 9.994], [1.425, 3.586, 5.883], [3.498, 0.993, 8.225], [4.831, 1.484, 5.528], [4.603, 10.494, 7.595], [6.265, 1.367, 10.38], [6.742, 6.724, 6.511], [9.913, 8.779, 6.443], [4.023, 2.496, 7.827], [3.675, 0.781, 9.841], [2.652, 4.703, 10.592], [8.2, 4.723, 16.941], [8.736, 5.722, 11.0], [6.857, 8.356, 6.755], [5.337, 9.253, 10.386], [2.555, 6.689, 12.048], [9.725, 3.888, 9.162], [6.66, 7.051, 10.338], [1.055, 6.288, 7.321], [2.767, 6.343, 10.446], [7.639, 6.788, 11.523], [1.317, 7.613, 8.211], [8.252, 9.668, 12.838], [0.813, 2.128, 5.48], [9.646, 9.72, 13.708], [2.126, 0.716, 7.373], [4.886, 0.459, 12.272], [7.402, 2.787, 15.224], [6.137, 9.443, 5.759], [8.382, 3.009, 11.095], [1.496, 7.065, 9.726], [5.268, 10.041, 13.511], [0.207, 4.252, 11.545], [10.28, 3.114, 16.884], [5.452, 5.758, 6.882], [7.275, 1.933, 11.516], [3.242, 7.932, 6.091], [4.287, 6.706, 6.275], [6.44, 2.845, 12.631], [4.372, 2.923, 6.284], [5.309, 5.519, 8.489], [1.613, 3.552, 11.134], [8.216, 8.252, 12.05], [4.838, 11.076, 19.34], [8.632, 6.828, 17.617], [3.051, 4.21, 20.88], [4.801, 5.624, 21.366], [4.603, 6.841, 17.603], [9.865, 3.859, 18.803], [4.8, 10.872, 21.38], [6.555, 6.736, 21.086], [6.68, 1.376, 18.836], [10.05, 4.207, 20.884], [1.3, 5.622, 21.366], [3.337, 9.807, 18.744], [1.741, 1.614, 15.091], [3.05, 1.484, 21.084], [9.898, 9.748, 18.628], [4.8, 9.498, 22.852], [3.314, 4.718, 15.514], [8.297, 4.249, 22.839], [1.314, 1.552, 17.101], [4.613, 8.579, 13.254], [10.052, 2.956, 22.468], [3.05, 9.458, 20.896], [4.797, 4.252, 22.837], [1.302, 10.87, 21.38], [8.004, 2.977, 18.894], [5.111, 7.702, 15.772], [8.168, 8.855, 17.647], [1.32, 7.197, 16.945], [5.138, 8.843, 18.009], [8.303, 5.622, 21.37], [1.3, 7.056, 22.897], [8.339, 10.846, 19.309], [4.801, 1.813, 22.896], [6.548, 4.212, 20.882], [6.548, 9.46, 20.896], [1.083, 5.289, 19.145], [8.555, 5.524, 19.232], [1.301, 1.812, 22.898], [1.304, 4.251, 22.837], [1.37, 10.461, 19.123], [3.051, 8.203, 22.476], [3.165, 11.034, 17.164], [8.306, 7.056, 22.9], [10.05, 1.479, 21.089], [6.553, 1.485, 21.086], [5.276, 5.118, 16.483], [6.894, 9.671, 13.839], [3.073, 3.116, 17.002], [10.22, 10.935, 17.133], [10.052, 6.734, 21.082], [10.049, 9.456, 20.895], [4.801, 7.057, 22.896], [6.594, 4.567, 18.257], [8.299, 10.87, 21.382], [6.551, 2.96, 22.467], [10.115, 2.664, 14.1], [2.717, 4.183, 18.77], [1.216, 2.752, 18.865], [4.304, 5.609, 13.866], [3.052, 2.961, 22.466], [2.779, 5.626, 17.299], [3.05, 6.736, 21.081], [4.664, 5.333, 19.146], [2.801, 8.009, 18.044], [4.62, 1.738, 16.311], [8.301, 1.811, 22.902], [10.052, 8.202, 22.476], [1.301, 9.498, 22.852], [6.553, 8.205, 22.477], [10.366, 7.77, 18.299], [8.296, 9.496, 22.853], [2.46, 6.755, 15.214], [6.492, 9.055, 16.315], [1.811, 8.784, 13.532], [4.886, 10.63, 14.969], [5.564, 2.838, 17.897], [9.049, 3.494, 15.434], [6.374, 0.62, 16.992], [4.591, 3.124, 14.842], [8.087, 7.3, 15.552], [10.208, 7.214, 13.815], [6.84, 6.024, 12.757], [6.626, 6.698, 17.979], [8.72, 5.035, 14.307], [3.195, 7.417, 13.575], [6.143, 4.44, 13.925]]}, "run_times": ["melt and quench of 2 cells with the learned potential PET-MAD, 64 runs (158 atoms): 1,996 to 6,061 s each on 4 vCPUs (AMD EPYC, Intel Xeon).", "r²SCAN relaxation, 128 runs (158 atoms): 222 to 3,724 s each on 16 vCPUs (AMD EPYC, Intel Xeon).", "HSE06 single point, 4 runs (158 atoms): 370 to 707 s each on 16 vCPUs (AMD EPYC, Intel Xeon)."]}